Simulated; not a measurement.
{"series": "Ions by the loss of OMe from VO(OMe)ₙ, in the gas", "what_changes": "the number of OMe ligands, n", "about": "These values are gathered from the members' own records, and the series may have further members that aren't given here. A pair of members is compared in the methods that have both. The methods disagree on it if two put it in opposite orders, each by more than any stated margin, and it's otherwise too close to tell if one is within that margin. Signs are counted likewise. A percentage is null where the mean size is within the margin. Agreement between methods doesn't show that they're right.", "quantities": [{"quantity": "the threshold at 0 K of dissociative attachment, with the electron on what is lost, in eV", "methods_and_checks": ["A threshold is the least energy that an electron has to bring for the parts at rest, with no barrier or resonance calculated, and a negative one means that the step gives out energy. Single points in PySCF, in a triple-zeta basis with diffuse functions (quadruple zeta for CCSD(T)), on ωB97X-D3(BJ) structures, with a shared spin–orbit shift and, unless the value is vertical, zero-point energy. A member may never have been made. Each ion has the lowest form that any start reached. Other isomers weren't searched for, and may lie lower. Thresholds of attachment aren't checked against measurements."], "members": [{"member": "e⁻ + VO(OMe) → VO + OCH3⁻", "ωB97M-V": 2.55, "PBE0-D3(BJ)": 2.34, "r²SCAN-D4": 2.28, "B2GP-PLYP-D3(BJ)": 2.5, "CCSD(T)": 2.56}, {"member": "e⁻ + VO(OMe)2 → VO(OMe) + OCH3⁻", "note": "ωB97M-V is 0.49 eV from CCSD(T) for this value, so the main value is unsure.", "ωB97M-V": 2.63, "PBE0-D3(BJ)": 2.73, "r²SCAN-D4": 3.23, "B2GP-PLYP-D3(BJ)": 3.03, "CCSD(T)": 3.12}, {"member": "e⁻ + VO(OMe)3 → VO(OMe)2 + OCH3⁻", "ωB97M-V": 1.94, "PBE0-D3(BJ)": 2.07, "r²SCAN-D4": 2.42, "B2GP-PLYP-D3(BJ)": 2.59}], "agreement": {"margin": 0.05, "all methods": {"on_each_member's_sign": {"agree": 3, "disagree": 0}, "on_each_pair's_order": {"agree": 2, "disagree": 1}}, "PBE0-D3(BJ) against ωB97M-V": {"on_each_member's_sign": {"agree": 3, "disagree": 0}, "on_each_pair's_order": {"agree": 3, "disagree": 0}, "mean_difference": 0.00667, "mean_absolute_difference_as_percent_of_the_mean_size": 6.2, "mean_absolute_difference_in_changes_between_members_as_percent_of_their_mean_size": 49.3}, "r²SCAN-D4 against ωB97M-V": {"on_each_member's_sign": {"agree": 3, "disagree": 0}, "on_each_pair's_order": {"agree": 2, "disagree": 1}, "mean_difference": 0.27, "mean_absolute_difference_as_percent_of_the_mean_size": 19.0, "mean_absolute_difference_in_changes_between_members_as_percent_of_their_mean_size": 126.1}, "B2GP-PLYP-D3(BJ) against ωB97M-V": {"on_each_member's_sign": {"agree": 3, "disagree": 0}, "on_each_pair's_order": {"agree": 2, "disagree": 1}, "mean_difference": 0.333, "mean_absolute_difference_as_percent_of_the_mean_size": 15.4, "mean_absolute_difference_in_changes_between_members_as_percent_of_their_mean_size": 101.4}, "CCSD(T) against ωB97M-V": {"on_each_member's_sign": {"agree": 2, "disagree": 0}, "on_each_pair's_order": {"agree": 1, "disagree": 0}, "mean_difference": 0.25, "mean_absolute_difference_as_percent_of_the_mean_size": 9.7, "mean_absolute_difference_in_changes_between_members_as_percent_of_their_mean_size": 600.0}}}, {"quantity": "the threshold at 0 K of dissociative ionisation, in eV", "methods_and_checks": ["A threshold is the least energy that an electron has to bring for the parts at rest, with no barrier or resonance calculated, and a negative one means that the step gives out energy. Single points in PySCF, in a triple-zeta basis with diffuse functions (quadruple zeta for CCSD(T)), on ωB97X-D3(BJ) structures, with a shared spin–orbit shift and, unless the value is vertical, zero-point energy. A member may never have been made. Each ion has the lowest form that any start reached. Other isomers weren't searched for, and may lie lower. The check that follows covers only the members that are marked as within it. On 16 measured thresholds of dissociative ionisation (of halomethanes, three hydrides and three carbonyls), ωB97M-V is off by a mean of 0.25 eV (2.1%), which passes the limit of 3% that was set beforehand, as do its trends."], "members": [{"member": "e⁻ + VO(OMe) → VO⁺ + OCH3 + 2 e⁻", "ωB97M-V": 11.22, "PBE0-D3(BJ)": 11.17, "r²SCAN-D4": 11.27, "B2GP-PLYP-D3(BJ)": 11.22, "CCSD(T)": 11.38}, {"member": "e⁻ + VO(OMe)2 → VO(OMe)⁺ + OCH3 + 2 e⁻", "ωB97M-V": 11.9, "PBE0-D3(BJ)": 11.83, "r²SCAN-D4": 11.91, "B2GP-PLYP-D3(BJ)": 11.88, "CCSD(T)": 12.11}, {"member": "e⁻ + VO(OMe)3 → VO(OMe)2⁺ + OCH3 + 2 e⁻", "ωB97M-V": 11.67, "PBE0-D3(BJ)": 11.57, "r²SCAN-D4": 11.58, "B2GP-PLYP-D3(BJ)": 11.53}], "agreement": {"margin": 0.05, "all methods": {"on_each_member's_sign": {"agree": 3, "disagree": 0}, "on_each_pair's_order": {"agree": 3, "disagree": 0}}, "PBE0-D3(BJ) against ωB97M-V": {"on_each_member's_sign": {"agree": 3, "disagree": 0}, "on_each_pair's_order": {"agree": 3, "disagree": 0}, "mean_difference": -0.0733, "mean_absolute_difference_as_percent_of_the_mean_size": 0.6, "mean_absolute_difference_in_changes_between_members_as_percent_of_their_mean_size": 7.4}, "r²SCAN-D4 against ωB97M-V": {"on_each_member's_sign": {"agree": 3, "disagree": 0}, "on_each_pair's_order": {"agree": 3, "disagree": 0}, "mean_difference": -0.01, "mean_absolute_difference_as_percent_of_the_mean_size": 0.4, "mean_absolute_difference_in_changes_between_members_as_percent_of_their_mean_size": 20.6}, "B2GP-PLYP-D3(BJ) against ωB97M-V": {"on_each_member's_sign": {"agree": 3, "disagree": 0}, "on_each_pair's_order": {"agree": 3, "disagree": 0}, "mean_difference": -0.0533, "mean_absolute_difference_as_percent_of_the_mean_size": 0.5, "mean_absolute_difference_in_changes_between_members_as_percent_of_their_mean_size": 20.6}, "CCSD(T) against ωB97M-V": {"on_each_member's_sign": {"agree": 2, "disagree": 0}, "on_each_pair's_order": {"agree": 1, "disagree": 0}, "mean_difference": 0.185, "mean_absolute_difference_as_percent_of_the_mean_size": 1.6, "mean_absolute_difference_in_changes_between_members_as_percent_of_their_mean_size": 7.4}}}, {"quantity": "the threshold at 0 K of dissociative attachment, with the electron on what remains, in eV", "methods_and_checks": ["A threshold is the least energy that an electron has to bring for the parts at rest, with no barrier or resonance calculated, and a negative one means that the step gives out energy. Single points in PySCF, in a triple-zeta basis with diffuse functions (quadruple zeta for CCSD(T)), on ωB97X-D3(BJ) structures, with a shared spin–orbit shift and, unless the value is vertical, zero-point energy. A member may never have been made. Each ion has the lowest form that any start reached. Other isomers weren't searched for, and may lie lower. Thresholds of attachment aren't checked against measurements."], "members": [{"member": "e⁻ + VO(OMe) → VO⁻ + OCH3", "note": "In the reference determinant of CCSD(T), VO⁻ is a mixture of spins (⟨S²⟩ is 2.18, against 2.00 for a pure triplet), which makes CCSD(T) and B2GP-PLYP-D3(BJ) less sure.", "ωB97M-V": 2.87, "PBE0-D3(BJ)": 2.79, "r²SCAN-D4": 2.82, "B2GP-PLYP-D3(BJ)": 3.04, "CCSD(T)": 2.9}, {"member": "e⁻ + VO(OMe)2 → VO(OMe)⁻ + OCH3", "note": "ωB97M-V is 0.46 eV from CCSD(T) for this value, so the main value is unsure. CCSD(T) is unsure, since its triples move it by 0.68 eV for this value.", "ωB97M-V": 2.87, "PBE0-D3(BJ)": 2.75, "r²SCAN-D4": 3.11, "B2GP-PLYP-D3(BJ)": 3.34, "CCSD(T)": 3.33}, {"member": "e⁻ + VO(OMe)3 → VO(OMe)2⁻ + OCH3", "ωB97M-V": 2.13, "PBE0-D3(BJ)": 2.26, "r²SCAN-D4": 2.91, "B2GP-PLYP-D3(BJ)": 3.25}], "agreement": {"margin": 0.05, "all methods": {"on_each_member's_sign": {"agree": 3, "disagree": 0}, "on_each_pair's_order": {"agree": 1, "disagree": 1, "too_close_to_tell": 1}}, "PBE0-D3(BJ) against ωB97M-V": {"on_each_member's_sign": {"agree": 3, "disagree": 0}, "on_each_pair's_order": {"agree": 2, "disagree": 0, "too_close_to_tell": 1}, "mean_difference": -0.0233, "mean_absolute_difference_as_percent_of_the_mean_size": 4.2, "mean_absolute_difference_in_changes_between_members_as_percent_of_their_mean_size": 33.8}, "r²SCAN-D4 against ωB97M-V": {"on_each_member's_sign": {"agree": 3, "disagree": 0}, "on_each_pair's_order": {"agree": 1, "disagree": 1, "too_close_to_tell": 1}, "mean_difference": 0.323, "mean_absolute_difference_as_percent_of_the_mean_size": 13.6, "mean_absolute_difference_in_changes_between_members_as_percent_of_their_mean_size": 112.2}, "B2GP-PLYP-D3(BJ) against ωB97M-V": {"on_each_member's_sign": {"agree": 3, "disagree": 0}, "on_each_pair's_order": {"agree": 1, "disagree": 1, "too_close_to_tell": 1}, "mean_difference": 0.587, "mean_absolute_difference_as_percent_of_the_mean_size": 22.4, "mean_absolute_difference_in_changes_between_members_as_percent_of_their_mean_size": 128.4}, "CCSD(T) against ωB97M-V": {"on_each_member's_sign": {"agree": 2, "disagree": 0}, "on_each_pair's_order": {"agree": 0, "disagree": 0, "too_close_to_tell": 1}, "mean_difference": 0.245, "mean_absolute_difference_as_percent_of_the_mean_size": 8.5, "mean_absolute_difference_in_changes_between_members_as_percent_of_their_mean_size": null}}}]}